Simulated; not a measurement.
{"formula": "HfTi2Ni2Pd2As4", "space_group": "Pm", "property": "plasma frequency and Fermi velocity", "method": {"name": "r²SCAN", "program": "The DFT code and BoltzTraP2 26.3.1", "known_error": "In our tests on 28 metals, its plasma frequencies missed the measured ones by 13% in the median and were mostly too high, most of all in the magnets Fe and FeSn, at 1.7 and 2.6 times the measured."}, "notes": ["BoltzTraP2 interpolated the bands from 819 irreducible k-points. The sums over the Fermi surface are at 300 K, without spin–orbit coupling. The plasma frequency is Drude's, unscreened. All electrons are taken to have one mean free path λ, which isn't calculated. Correlations that make electrons heavier are left out."], "caution": "Some of these results are doubtful; see the notes after them.", "values": {"plasma_frequency_eV": 0.85, "rms_fermi_velocity_1e5_m_per_s": 1.6, "resistivity_times_mean_free_path_1e-16_ohm_m2": 120, "lowest_plasma_frequency_eV": 0.52, "highest_plasma_frequency_eV": 1.06, "resistivity_times_mean_free_path_along_best_axis_1e-16_ohm_m2": 75.8, "resistivity_times_mean_free_path_along_worst_axis_1e-16_ohm_m2": 272}, "structure": {"cell": {"a": 6.331, "b": 3.786, "c": 7.307, "beta": 90.07}, "sites": [["Hf", "1a", 0, 0, 0], ["Ti", "1b", 0.0693, 0.5, 0.6257], ["Ti", "1b", 0.5618, 0.5, 0.4846], ["Ni", "1b", 0.16, 0.5, 0.2539], ["Ni", "1b", 0.6756, 0.5, 0.8631], ["Pd", "1a", 0.3823, 0, 0.7428], ["Pd", "1a", 0.8974, 0, 0.3719], ["As", "1a", 0.299, 0, 0.4047], ["As", "1a", 0.7793, 0, 0.6894], ["As", "1b", 0.2959, 0.5, 0.9498], ["As", "1b", 0.7474, 0.5, 0.177]], "relaxed_in": "r²SCAN", "starting_structure": "a calculated one from the Open Quantum Materials Database"}, "ground_state": {"method": "r²SCAN", "program": "dft", "energy_above_hull_meV_per_atom": 38, "magnetic_order": "none"}, "notes_on_the_results": {"notes": ["The plasma frequency is 1.06 eV along b, 0.88 at 17° from c and 0.52 at 17° from the normal to the bc plane, with a root mean square of 0.85. On their own k-mesh, these sums have 0.17 states per eV and atom at the Fermi level.", "The resistivity times λ is 75.8 × 10⁻¹⁶ Ω m² along b, 122 at 15° from c and 272 at 15° from the normal to the bc plane, with a harmonic mean of 120.", "In this method it has few carriers, whose number rests on a slight overlap of the bands, so these figures are only rough.", "The remaining notes are on the crystal's structure and ground state.", "The ground state's bands, in r²SCAN, touch or overlap only slightly, and that functional can close a real gap."]}, "run_times": {"this_property": ["r²SCAN single point with band energies, 5 runs (11 atoms, 270 k-points): from 22 s (bands at 124 k-points) to 1.9 min (bands at 819 k-points) on 16 vCPUs (Intel Xeon), summing to 5.0 min.", "BoltzTraP2, band interpolation and Boltzmann transport, 3 runs (11 atoms, 4 bands): from 3 s (124 irreducible k-points) to 6 s (819 irreducible k-points) on 4 vCPUs (AMD EPYC), summing to 14 s.", "Together these used 81 vCPU-minutes."]}}